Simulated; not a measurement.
{"fragment": "H", "formula": "H", "covered_by": "H*, 30 in the cell, or 21.5 a nm²", "face": "Al₃Ta(110)", "about": "Part of a network of reactions for the thermal atomic layer deposition of Al3Ta on itself. The slab was cut from the crystal at rev-vdW-DF2's lattice (a = 3.846, c = 8.550 Å), and is 8.1 Å thick, with its lowest 57% of atoms held and Al outermost. In rev-vdW-DF2 it had the lowest surface energy of 23 endings of 9 low-index faces that aren't polar, each in its smallest cell, at chemical potentials midway between those of the film's equilibria with its two neighbouring solids. In rev-vdW-DF2's tests of this slab with Cl, CO and an adatom, a finer k-mesh than the energies' moved an energy of adsorption by up to 0.01 eV (0.7%), a wider cell (where the site was the same) by 0.01 eV (0.6%), and more held layers by 0.04 eV (2.3%), where the percentages are of those energies' mean size.", "method": "Plane-wave PAW DFT in our DFT code. rev-vdW-DF2 made the structures and vibrations, from starts that learned potentials proposed, and r²SCAN+rVV10, optB88-vdW and RPBE are single points on those structures. optB88-vdW is close kin to rev-vdW-DF2, so their agreement shows little. RPBE has no dispersion, so it binds large fragments too weakly, to the slab and to each other. A star marks what is adsorbed. Energies are electronic, with no zero-point energy unless they say so. PET-MAD ran with D3 dispersion. The slab is Al66Ta18, with its lowest 48 atoms held, in a cell of 1.40 nm² by 22.5 Å, with a dipole correction. Its k-mesh is 2×2 shifted for structures and 3×3 for energies, which are extrapolated from a Gaussian smearing of 0.2 eV. Each energy had a search for lower electronic states. rev-vdW-DF2's also tested for a magnet, and the other methods have spin only where it found one. In a bond or a structure the slab's atoms are marked (s) and the layer's (l), and z is from the slab's highest atom under the layer alone. Atoms count as bonded within 1.22 times the sum of their covalent radii plus 0.1 Å, and hollows of different stacking aren't told apart. Wavenumbers are with the slab held still, so by the reduced mass the stretch of a bond to one of its atoms is too low, by up to about half where that atom is much the lighter. The layer is held still too, so the stretch of a heavy atom's bond to one of its light atoms can be several times too low. The layer's copies are spectators, and whatever the equation names is added to them. Every structure has that same count, which stay whole on the slab but are arranged anew, and its energy is taken against the layer alone, as its own search arranged it, which needn't be the lowest way. What is added can squeeze the spectators into the rest of a small cell, which can cost more than on a wide face at this coverage. Only a metal atom that is added, bare or in a complex, may bond to spectators, and not if one of its ligands is their like. Any other bond to one counts as another species, and so as another step. Whether such a layer would form, or last at a process's temperature, isn't tested here.", "the_layer_alone_in_rev-vdW-DF2": {"copies_by_their_bonds": {"H to 2 Al": 10, "H to 1 Al and 1 Ta": 7, "H to 2 Al and 1 Ta": 7, "H to 1 Al": 4, "H to 3 Al": 2}}, "known_errors": ["Against 9 binding energies of H, O and small molecules on Ru, Rh and Ir, derived from measurements, the mean absolute error was 0.33 eV (29% of the mean size) in rev-vdW-DF2, 0.49 (43%) in r²SCAN+rVV10, 0.33 (29%) in optB88-vdW and 0.29 (25%) in RPBE. In rev-vdW-DF2, all of them were too strong. RPBE's error is mostly that of NH₃ and two alkanes, which it binds too weakly or not at all. In rev-vdW-DF2, 7 differences between them of over 0.2 eV (0.61 on average) were 25% off, and 100% had the right sign. So rev-vdW-DF2 missed our pass mark (0.2 eV and 25%, with differences under 50% off and 85% right in sign). Trends between faces are barely tested. No measured case had a halogen, a precursor or a large ligand, or was on Mo or a compound.", "That check is of clean faces. Among spectators only two values were checked, water's binding among O on Ru and CO's barrier to burning among O on Rh (with 0.44 of a layer, against the measured 0.5), and the mean absolute error was 0.18 eV (20% of the mean size) in rev-vdW-DF2, 0.33 (37%) in r²SCAN+rVV10, 0.18 (21%) in optB88-vdW and 0.27 (30%) in RPBE. These are too few for a pass.", "A lower arrangement may exist. A fragment that is no step's reactant has seldom had such a start.", "Of 161 random states and tops on covered faces, a search twice as long from another seed found one lower by over 0.1 eV for 29 (18%), by 1.12 eV at most, and only a higher one for 25. It found one for 1 of the 2 that had none.", "In 14 random cases with no spin in the narrower cells, VASP's r²SCAN+rVV10 gave the saddles' heights over their two ends within 0.008 eV of this program's on average (1.0% of their mean size), and 0.04 eV at worst."], "search": "The learned potential PET-MAD relaxed 124 starts, and then 64 changes to the lowest. Some were set aside, as it bonded to a spectator (8 starts); a spectator rose out of contact with the slab (2 starts). Another learned potential relaxed the lowest again. DFT relaxed 7 of the proposed structures.", "reaction": "0.5 H2(g) → H*", "its_energy_eV": {"covered": {"rev-vdW-DF2": 0.29, "r²SCAN+rVV10": 0.27, "optB88-vdW": 0.3, "RPBE": 0.41, "range": "0.14 eV, 44% of their mean size (0.03 eV without RPBE)", "signs": "agree"}, "clean": {"rev-vdW-DF2": 0.06, "r²SCAN+rVV10": 0.05, "optB88-vdW": 0.05, "RPBE": 0.14}}, "rise_from_the_clean_face_eV": {"rev-vdW-DF2": 0.22, "r²SCAN+rVV10": 0.22, "optB88-vdW": 0.25, "RPBE": 0.27, "range": "0.05 eV, 21% of their mean size (0.03 eV without RPBE)", "signs": "agree"}, "in_rev-vdW-DF2": {"bonded": "H to 2 Al", "bonded_on_the_clean_face": "H to 2 Al", "bonds_to_the_slab_Å": {"H1–Al(s)": [1.77, 1.8]}, "bader_charge_e": -0.82, "work_function_eV": {"the_layer_alone": 4.64, "with_it": 4.68}, "wavenumbers_cm-1": "705 1067 1175", "to_the_nearest_spectators_Å": ["H1–H(l) 2.39", "H1–H(l) 2.48", "H1–H(l) 2.52"], "structure_Å": "H1 0.00 0.00 0.70; Al(s) -1.44 -0.47 -0.28; Al(s) 1.33 -0.45 -0.39; H(l) -1.89 1.32 0.05; H(l) 0.94 -2.16 -0.07; H(l) -1.07 -2.17 -0.02"}, "doubts": ["Some of these results are doubtful; see the notes after them."], "notes_on_the_results": {"doubts": ["The layer itself may not last. In rev-vdW-DF2 a structure of it in which one of the slab's atoms left its site lay 0.55 eV lower, and was set aside."]}, "run_times": ["a search for a fragment's layers with the learned potential PET-MAD (117 atoms): 1,854 s on 16 vCPUs (AMD EPYC).", "anneals by molecular dynamics, and relaxations with a learned potential, and not DFT (114 atoms): 108 s on one shared H100.", "relaxations with a learned potential, and not DFT, 2 runs (114 to 115 atoms): 1 to 2 s each on one shared H100.", "rev-vdW-DF2 relaxation of a slab in our DFT code, 12 runs (114 to 115 atoms): 75 to 296 s each on 16 vCPUs (AMD EPYC, Intel Xeon).", "rev-vdW-DF2 single point on a slab in our DFT code, with a search for lower electronic states, 5 runs (114 to 115 atoms): 32 to 316 s each on 16 vCPUs (AMD EPYC, Intel Xeon).", "a search for a fragment's poses with the learned potential PET-MAD (85 atoms): 38 s on 16 vCPUs (Intel Xeon).", "a search for a fragment's poses among spectators with the learned potential PET-MAD (115 atoms): 1,353 s on 16 vCPUs (Intel Xeon).", "r²SCAN+rVV10 single point on a slab in our DFT code, with a search for lower electronic states, 2 runs (114 to 115 atoms): 144 to 247 s each on 16 vCPUs (Intel Xeon).", "optB88-vdW single point on a slab in our DFT code, with a search for lower electronic states, 2 runs (114 to 115 atoms): 51 to 62 s each on 16 vCPUs (Intel Xeon).", "RPBE single point on a slab in our DFT code, with a search for lower electronic states, 2 runs (114 to 115 atoms): 39 to 57 s each on 16 vCPUs (AMD EPYC, Intel Xeon).", "rev-vdW-DF2 force constants of an adsorbate by finite differences in our DFT code (115 atoms): 164 s on 16 vCPUs (Intel Xeon)."]}